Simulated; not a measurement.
{"formula": "Sc5Co4Ru", "space_group": "P4/mmm", "property": "magnetic ordering temperature, exchange couplings and magnons", "method": {"name": "r²SCAN linear response, with a classical Monte Carlo", "program": "The DFT code and UppASD 6.0.2"}, "notes": ["The spins are turned slightly, with all the electrons free to relax, and the energy is mapped on E = −Σ J e·e over pairs of unit vectors, so a positive J favours parallel spins.", "The Curie–Weiss temperature is much rougher than an ordering temperature, and can have the wrong sign where couplings compete.", "A coupling's neighbours are the number of such pairs that an atom of its first site has, on average.", "An element's sites are numbered as they come in the structure.", "The remaining notes are on the crystal's structure and ground state.", "r²SCAN puts the magnetic metals Cr, Fe and Co too low in energy beside many of their compounds, so one that has been made can seem unstable, most of all where that element is among its competing phases.", "r²SCAN can give a metal moments that are too large, or that the real one lacks, and can choose the wrong order."], "caution": "Some of these results are doubtful; see the notes after them.", "structure": {"cell": {"a": 3.176, "c": 15.552}, "sites": [["Sc", "1a", 0, 0, 0], ["Sc", "2g", 0, 0, 0.199], ["Sc", "2g", 0, 0, 0.3988], ["Co", "2h", 0.5, 0.5, 0.0985], ["Co", "2h", 0.5, 0.5, 0.2955], ["Ru", "1d", 0.5, 0.5, 0.5]], "relaxed_in": "r²SCAN", "starting_structure": "a calculated one from the Alexandria database"}, "values": {"neel_temperature_K": 595, "mean_field_temperature_K": 732, "curie_weiss_temperature_K": 430, "model_keeps_the_order": true, "magnon_bandwidth_meV": 506, "fastest_magnon_speed_km_per_s": 88, "slowest_magnon_speed_km_per_s": 37, "mean_spins_by_hirshfeld_partitioning_μB": {"Co1": 1.08, "Co2": 1.06}, "chief_couplings": [{"pair": "Co1–Co1", "distance_Å": 3.06, "neighbours": 1, "spins": "opposed", "J_meV": 5.9}, {"pair": "Co1–Co1", "distance_Å": 3.18, "neighbours": 4, "spins": "parallel", "J_meV": 26.4}, {"pair": "Co1–Co1", "distance_Å": 6.35, "neighbours": 4, "spins": "parallel", "J_meV": 10.3}, {"pair": "Co1–Co2", "distance_Å": 3.06, "neighbours": 1, "spins": "opposed", "J_meV": 8.0}, {"pair": "Co1–Co2", "distance_Å": 4.41, "neighbours": 4, "spins": "opposed", "J_meV": -4.2}, {"pair": "Co1–Co2", "distance_Å": 9.43, "neighbours": 1, "spins": "parallel", "J_meV": -4.8}, {"pair": "Co2–Co2", "distance_Å": 3.18, "neighbours": 4, "spins": "parallel", "J_meV": 26.1}, {"pair": "Co2–Co2", "distance_Å": 6.35, "neighbours": 1, "spins": "opposed", "J_meV": -15.0}, {"pair": "Co2–Co2", "distance_Å": 6.35, "neighbours": 4, "spins": "parallel", "J_meV": 10.4}]}, "ground_state": {"method": "r²SCAN", "program": "dft", "energy_above_hull_meV_per_atom": 3, "magnetic_order": "antiferromagnetic"}, "notes_on_the_results": {"notes": ["In this calculation it is a metal. The moment on Sc3 (0.28 μB) counts as induced, and not as a spin. Induced moments are by Hirshfeld's partitioning. The spins of Co1 and Co2 are given the atoms' own moments, by Hirshfeld's partitioning, since the DFT code's figure for the moment that turns with each is much smaller, or of the other sign. The magnons depend on that choice, and are rough.", "All of one atom's couplings add up to: Co1 +187, Co2 +191 meV. In such a sum each counts as positive where it favours this order. The model fades them out between 12 and 24 Å, and each sum is of the faded ones, though the chief couplings are given whole. In the model, parallel spins lie 39 meV per spin above this order, with the structure held.", "In the model this order is stable against every small turn, so no spiral, canting or other order lies lower.", "Moments this small change their size as they turn, which the model leaves out, so the temperatures may be wrong by a factor of two or more.", "The magnons are from linear spin-wave theory without anisotropy. The higher magnons would be broadened by the electrons' spin flips. The model holds these small moments at a fixed size, so its magnons may be far off.", "The response is on a k-mesh of 648 points, with a smearing of 0.1 eV.", "A metal's distant couplings converge slowly. In our test on 142 metals of up to 16 atoms, by the force theorem, a k-mesh 1.5 times as fine, with the couplings faded out by 36 Å, changed the mean-field temperature by a median 1%. It changed those stiffnesses and magnon speeds that we would give as values by a median 3%, and one in ten by over 14%, and it reversed the order's stability against small turns in 9 of the metals."]}, "run_times": {"this_property": ["r²SCAN single point (10 atoms, 98 k-points, spin-polarised, light settings): 16 s on 4 vCPUs (AMD EPYC).", "r²SCAN single point with exchange couplings (10 atoms, 648 k-points, spin-polarised): 13 min on 16 vCPUs (Intel Xeon).", "UppASD, classical Heisenberg Monte Carlo temperature scan with the model's ground state and spin waves (4 spins and 2,974 couplings per cell, supercells of some thousands of spins): 11 min on 4 vCPUs (Intel Xeon).", "Together these used 4.3 vCPU-hours."]}}